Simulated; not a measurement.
{"formula": "Cs4GeTe6", "space_group": "P2_1/c", "property": "electric field gradients and quadrupole couplings", "method": {"name": "r²SCAN+rVV10", "program": "dft", "known_error": "In our tests on 74 crystals, 83 quadrupole couplings of various elements lay typically 10% from the measured ones, and within 25% four times in five, though small ones can be far off."}, "notes": ["The gradients are for atoms at rest. Vzz is the tensor's principal value of largest size. A coupling is the size of eQVzz/h, for the isotope's tabulated quadrupole moment Q (Stone, IAEA, INDC(NDS)-0833, 2021). A site's number counts its element's sites in the structure's order.", "Spin–orbit coupling is left out, which can move the gradients at and beside Te. In our tests it moved some heavy elements' by next to nothing, and Bi's in Bi₂Se₃ by over half.", "The remaining notes are on the crystal's structure and ground state.", "The gap in r²SCAN+rVV10 is typically 20 to 30% too narrow, by our tests."], "caution": "Some of these results are doubtful; see the notes after them.", "values": {"sites": {"Cs1": {"Vzz_1e21_V_per_m2": 5.12, "asymmetry": 0.62, "Vzz_axis": "at 52° to its shortest bond (to Te)", "isotope": "133Cs", "quadrupole_coupling_size_MHz": 0.425, "highest_NQR_line_MHz": 0.087}, "Cs2": {"Vzz_1e21_V_per_m2": -3.0, "asymmetry": 0.94, "Vzz_axis": "towards a neighbouring Te", "isotope": "133Cs", "quadrupole_coupling_size_MHz": 0.249, "highest_NQR_line_MHz": 0.048}, "Cs3": {"Vzz_1e21_V_per_m2": 5.91, "asymmetry": 0.69, "Vzz_axis": "at 85° to its shortest bond (to Te)", "isotope": "133Cs", "quadrupole_coupling_size_MHz": 0.49, "highest_NQR_line_MHz": 0.1}, "Cs4": {"Vzz_1e21_V_per_m2": 5.67, "asymmetry": 0.58, "Vzz_axis": "at 60° to its shortest bond (to Te)", "isotope": "133Cs", "quadrupole_coupling_size_MHz": 0.47, "highest_NQR_line_MHz": 0.097}, "Ge": {"Vzz_1e21_V_per_m2": -4.8, "asymmetry": 0.43, "isotope": "73Ge", "quadrupole_coupling_size_MHz": 22.8, "highest_NQR_line_MHz": 3.74}, "Te1": {"Vzz_1e21_V_per_m2": -61.1, "asymmetry": 0.57}, "Te2": {"Vzz_1e21_V_per_m2": 91.5, "asymmetry": 0.16}, "Te3": {"Vzz_1e21_V_per_m2": 60.6, "asymmetry": 0.01}, "Te4": {"Vzz_1e21_V_per_m2": 61.0, "asymmetry": 0.1}, "Te5": {"Vzz_1e21_V_per_m2": -65.0, "asymmetry": 0.65}, "Te6": {"Vzz_1e21_V_per_m2": 87.4, "asymmetry": 0.04}}}, "structure": {"cell": {"a": 7.861, "b": 13.988, "c": 17.822, "beta": 103.4}, "sites": [["Cs", "4e", 0.0183, 0.182, 0.3698], ["Cs", "4e", 0.1861, 0.6032, 0.4966], ["Cs", "4e", 0.3476, 0.0552, 0.7992], ["Cs", "4e", 0.4096, 0.5832, 0.9046], ["Ge", "4e", 0.2597, 0.1495, 0.1527], ["Te", "4e", 0.0224, 0.2217, 0.6648], ["Te", "4e", 0.0824, 0.0682, 0.5737], ["Te", "4e", 0.1433, 0.5048, 0.699], ["Te", "4e", 0.3414, 0.1595, 0.0216], ["Te", "4e", 0.4402, 0.7065, 0.2608], ["Te", "4e", 0.4887, 0.7052, 0.1123]], "relaxed_in": "r²SCAN+rVV10", "starting_structure": "a calculated one from the Materials Project"}, "ground_state": {"method": "r²SCAN+rVV10", "program": "dft", "energy_above_hull_meV_per_atom": 0, "magnetic_order": "none"}, "notes_on_the_results": {"notes": ["Where the asymmetry is near 1, Vzz's sign and axis say little."]}, "run_times": {"this_property": ["r²SCAN+rVV10 single point with electric field gradients (44 atoms, 24 k-points): 62 s on 16 vCPUs (AMD EPYC)."]}}